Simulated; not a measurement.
{"formula": "Y6Rh2Al", "space_group": "Immm", "property": "magnetic ground state among collinear orders", "method": {"name": "r²SCAN", "program": "dft", "known_error": "On metals with no moment on V to Ni or in an f shell in our tests, it told rightly whether a magnet has a net moment or is an antiferromagnet in 4 of 7, gave moments to 7 of 18 that have no magnetic order, and made weak magnets' moments several times too large. Its competing phases and elements may have used any of our builds. Put on one zero, their energies agreed within 0.13 meV per atom in nine of ten, but about one magnetic run in fifty ended in another state."}, "values": {"magnetic_order": "none", "kind_of_order_is_decided_in_this_method": true, "net_moment_μB_per_formula_unit": 0.0}, "structure": {"cell": {"a": 9.38, "b": 9.607, "c": 10.268}, "sites": [["Y", "8l", 0, 0.304, 0.2379], ["Y", "8m", 0.1913, 0, 0.1713], ["Y", "8n", 0.2844, 0.3206, 0], ["Rh", "4g", 0, 0.1723, 0], ["Rh", "4i", 0, 0, 0.3699], ["Al", "2b", 0, 0.5, 0.5], ["Al", "2d", 0.5, 0, 0.5]], "relaxed_in": "r²SCAN", "starting_structure": "a calculated one from the Alexandria database"}, "ground_state": {"method": "r²SCAN", "program": "dft", "energy_above_hull_meV_per_atom": 5}, "notes_on_the_results": {"notes": ["No lower state came from starting with parallel or opposed spins."]}}